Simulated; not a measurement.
{"material": "amorphous LaYO₃ on 4H-SiC", "family": "amorphous insulators on GaN and silicon carbide", "design": {"channel": "4H-SiC", "host": "Y", "guest": "La", "share": 0.5, "nitrogen": 0}, "what": "one periodic stack of partly crystallised LaYO₃ and 4H-SiC(0001), with two interfaces", "formula": "La18Y18C120H24O66Si120", "method": "Quenched from the melt with the learned potential PET-MAD, and partly relaxed in r²SCAN with the channel's inner planes held. The barriers use this stack's line-up, HSE06 edges for the channel, and dielectric-dependent PBE0 edges for the vibrating glass. The channel is two mirrored halves, whose backs are capped with hydrogen and face each other across a gap.", "check_against_measurements": {"summary": "Barriers for holes were compared with 18 photoemission values from three groups, mostly of simple oxides on GaN. A change of insulator within one group's values was 0.63 eV off, against 1.03 eV for predicting no change, but among the metal oxides alone it was hardly better than predicting no change. Barriers for electrons failed the same check (1.6 eV off, no better than no change), and oxynitrides, the interface's own dipole and the other properties are unchecked.", "properties": {"barrier for holes": {"bar": "missed, with an error in a change of 0.63 eV, where 0.5 was allowed and predicting no change gives 1.03", "least_change_taken_as_resolved": "0.65 eV"}}, "failed": {"barrier for electrons": "an error in a change of 1.63 eV, against a bar of 0.50 and 1.60 for predicting no change"}}, "known_limit": "Against 12 measured cases on GaN and SiC, ten of this method's conduction edges were within about 0.8 eV, as often high as low. MgO's was about 3 eV too low, and that of an oxide of Al and Ti 1.5 eV too high. So a change in the barrier for electrons between insulators was no better than predicting none.", "caveats": ["By our own rule, a cell is partly crystallised if its cations' strongest Bragg peak is over half a perfect crystal's. Glassy ones have 0.15 to 0.4 of it, and some lie between.", "The hybrid's gaps of these glasses can miss those of real films by about 2 eV either way. Silica's is 9.9 eV against a measured 8.9 (Afanas'ev and Stesmans, 2000), and MgO's barriers on GaN are 2.3 eV for holes and 0.1 for electrons, against a measured 1.2 and 2.8 (Supardan and colleagues, 2019)."], "caution": "Some of these results are doubtful; see the notes after them.", "quench_ps": 13.8, "partly_crystallised": true, "strongest_bragg_peak_of_the_cations": 0.677, "barriers_ev": {"electrons": 0.434, "holes": 1.815}, "r2scan_gap_at_one_k_point_ev": 1.633, "largest_force_left_ev_angstrom": 0.046, "structure_from_learned_potential": {"lattice_angstrom": [[9.228, 5.328, 0.0], [-9.228, 5.328, 0.0], [0.0, 0.0, 45.747]], "sites_fractional": [["Si", 0.0013, 0.5014, 0.5945], ["Si", 0.1658, 0.8316, 0.5995], ["Si", 0.0005, 0.9999, 0.6006], ["Si", 0.1635, 0.3314, 0.6006], ["Si", 0.3298, 0.6624, 0.5998], ["Si", 0.3338, 0.167, 0.6017], ["Si", 0.5038, 0.5058, 0.6004], ["Si", 0.6645, 0.838, 0.6005], ["Si", 0.5012, 0.0048, 0.598], ["Si", 0.6704, 0.3392, 0.599], ["Si", 0.8339, 0.6722, 0.6003], ["Si", 0.8305, 0.1721, 0.5989], ["C", 0.1684, 0.6682, 0.5845], ["C", 0.3317, 0.0011, 0.5858], ["C", 0.1672, 0.1666, 0.5865], ["C", 0.3325, 0.498, 0.5861], ["C", 0.4973, 0.8334, 0.5857], ["C", 0.5001, 0.3354, 0.5866], ["C", 0.6682, 0.672, 0.5859], ["C", 0.8335, 0.0031, 0.5865], ["C", 0.6663, 0.1712, 0.5843], ["C", 0.8346, 0.5058, 0.5849], ["C", 0.0003, 0.8345, 0.5857], ["C", 0.0003, 0.3337, 0.5846], ["Si", 0.1672, 0.667, 0.5435], ["Si", 0.3327, 0.0005, 0.5444], ["Si", 0.167, 0.1665, 0.5449], ["Si", 0.3333, 0.4994, 0.5447], ["Si", 0.4995, 0.833, 0.5444], ["Si", 0.4993, 0.3332, 0.5448], ["Si", 0.667, 0.6679, 0.5445], ["Si", 0.8333, 0.0002, 0.5448], ["Si", 0.6664, 0.1674, 0.5437], ["Si", 0.8336, 0.5012, 0.5437], ["Si", 0.9998, 0.8337, 0.5444], ["Si", 0.0003, 0.3332, 0.5436], ["C", 0.1667, 0.5, 0.5304], ["C", 0.3333, 0.8333, 0.5304], ["C", 0.1667, 1.0, 0.5304], ["C", 0.3333, 0.3333, 0.5304], ["C", 0.5, 0.6667, 0.5304], ["C", 0.5, 0.1667, 0.5304], ["C", 0.6667, 0.5, 0.5304], ["C", 0.8333, 0.8333, 0.5304], ["C", 0.6667, 1.0, 0.5304], ["C", 0.8333, 0.3333, 0.5304], ["C", 0.0, 0.6667, 0.5304], ["C", 0.0, 0.1667, 0.5304], ["Si", 0.1667, 0.5, 0.489], ["Si", 0.3333, 0.8333, 0.489], ["Si", 0.1667, 1.0, 0.489], ["Si", 0.3333, 0.3333, 0.489], ["Si", 0.5, 0.6667, 0.489], ["Si", 0.5, 0.1667, 0.489], ["Si", 0.6667, 0.5, 0.489], ["Si", 0.8333, 0.8333, 0.489], ["Si", 0.6667, 1.0, 0.489], ["Si", 0.8333, 0.3333, 0.489], ["Si", 0.0, 0.6667, 0.489], ["Si", 0.0, 0.1667, 0.489], ["C", 0.1667, 0.6667, 0.4752], ["C", 0.3333, 0.0, 0.4752], ["C", 0.1667, 0.1667, 0.4752], ["C", 0.3333, 0.5, 0.4752], ["C", 0.5, 0.8333, 0.4752], ["C", 0.5, 0.3333, 0.4752], ["C", 0.6667, 0.6667, 0.4752], ["C", 0.8333, 0.0, 0.4752], ["C", 0.6667, 0.1667, 0.4752], ["C", 0.8333, 0.5, 0.4752], ["C", 0.0, 0.8333, 0.4752], ["C", 0.0, 0.3333, 0.4752], ["Si", 0.1667, 0.6667, 0.4339], ["Si", 0.3333, 0.0, 0.4339], ["Si", 0.1667, 0.1667, 0.4339], ["Si", 0.3333, 0.5, 0.4339], ["Si", 0.5, 0.8333, 0.4339], ["Si", 0.5, 0.3333, 0.4339], ["Si", 0.6667, 0.6667, 0.4339], ["Si", 0.8333, 0.0, 0.4339], ["Si", 0.6667, 0.1667, 0.4339], ["Si", 0.8333, 0.5, 0.4339], ["Si", 0.0, 0.8333, 0.4339], ["Si", 0.0, 0.3333, 0.4339], ["C", 1.0, 0.5, 0.4203], ["C", 0.1667, 0.8333, 0.4203], ["C", 0.0, 0.0, 0.4203], ["C", 0.1667, 0.3333, 0.4203], ["C", 0.3333, 0.6667, 0.4203], ["C", 0.3333, 0.1667, 0.4203], ["C", 0.5, 0.5, 0.4203], ["C", 0.6667, 0.8333, 0.4203], ["C", 0.5, 1.0, 0.4203], ["C", 0.6667, 0.3333, 0.4203], ["C", 0.8333, 0.6667, 0.4203], ["C", 0.8333, 0.1667, 0.4203], ["Si", 1.0, 0.5, 0.3789], ["Si", 0.1667, 0.8333, 0.3789], ["Si", 0.0, 0.0, 0.3789], ["Si", 0.1667, 0.3333, 0.3789], ["Si", 0.3333, 0.6667, 0.3789], ["Si", 0.3333, 0.1667, 0.3789], ["Si", 0.5, 0.5, 0.3789], ["Si", 0.6667, 0.8333, 0.3789], ["Si", 0.5, 1.0, 0.3789], ["Si", 0.6667, 0.3333, 0.3789], ["Si", 0.8333, 0.6667, 0.3789], ["Si", 0.8333, 0.1667, 0.3789], ["C", 0.1667, 0.6667, 0.3651], ["C", 0.3333, 0.0, 0.3651], ["C", 0.1667, 0.1667, 0.3651], ["C", 0.3333, 0.5, 0.3651], ["C", 0.5, 0.8333, 0.3651], ["C", 0.5, 0.3333, 0.3651], ["C", 0.6667, 0.6667, 0.3651], ["C", 0.8333, 0.0, 0.3651], ["C", 0.6667, 0.1667, 0.3651], ["C", 0.8333, 0.5, 0.3651], ["C", 0.0, 0.8333, 0.3651], ["C", 0.0, 0.3333, 0.3651], ["H", 0.1667, 0.6667, 0.3417], ["H", 0.3333, 0.0, 0.3417], ["H", 0.1667, 0.1667, 0.3417], ["H", 0.3333, 0.5, 0.3417], ["H", 0.5, 0.8333, 0.3417], ["H", 0.5, 0.3333, 0.3417], ["H", 0.6667, 0.6667, 0.3417], ["H", 0.8333, 0.0, 0.3417], ["H", 0.6667, 0.1667, 0.3417], ["H", 0.8333, 0.5, 0.3417], ["H", 0.0, 0.8333, 0.3417], ["H", 0.0, 0.3333, 0.3417], ["Si", 0.0004, 0.5002, 0.0037], ["Si", 0.1637, 0.8297, 0.9992], ["Si", 0.9969, 0.9995, 0.9986], ["Si", 0.1622, 0.3324, 0.9987], ["Si", 0.332, 0.6638, 0.998], ["Si", 0.332, 0.168, 0.9987], ["Si", 0.5039, 0.5029, 0.9982], ["Si", 0.664, 0.8334, 0.9988], ["Si", 0.501, 0.0049, 0.9993], ["Si", 0.6702, 0.3358, 0.9996], ["Si", 0.8328, 0.6698, 0.0001], ["Si", 0.8294, 0.168, 0.0005], ["C", 0.1686, 0.6668, 0.0139], ["C", 0.3311, 0.0004, 0.0128], ["C", 0.1651, 0.1669, 0.0128], ["C", 0.3331, 0.4985, 0.0125], ["C", 0.4974, 0.834, 0.0126], ["C", 0.5007, 0.3341, 0.0126], ["C", 0.6661, 0.6683, 0.0137], ["C", 0.8313, 0.0002, 0.0132], ["C", 0.6651, 0.1688, 0.0145], ["C", 0.8335, 0.5027, 0.0142], ["C", 0.9998, 0.8346, 0.0136], ["C", 0.9987, 0.3326, 0.0145], ["Si", 0.1673, 0.6668, 0.0552], ["Si", 0.3329, 0.0003, 0.0544], ["Si", 0.1666, 0.1667, 0.0544], ["Si", 0.3336, 0.4998, 0.0542], ["Si", 0.4995, 0.8333, 0.0543], ["Si", 0.4998, 0.3333, 0.0544], ["Si", 0.6663, 0.6671, 0.0547], ["Si", 0.8328, 0.9996, 0.0545], ["Si", 0.666, 0.1668, 0.0552], ["Si", 0.8334, 0.5004, 0.0554], ["Si", 0.0, 0.834, 0.0547], ["Si", 0.0001, 0.3332, 0.0555], ["C", 0.1667, 0.5, 0.0687], ["C", 0.3333, 0.8333, 0.0687], ["C", 0.1667, 1.0, 0.0687], ["C", 0.3333, 0.3333, 0.0687], ["C", 0.5, 0.6667, 0.0687], ["C", 0.5, 0.1667, 0.0687], ["C", 0.6667, 0.5, 0.0687], ["C", 0.8333, 0.8333, 0.0687], ["C", 0.6667, 1.0, 0.0687], ["C", 0.8333, 0.3333, 0.0687], ["C", 0.0, 0.6667, 0.0687], ["C", 0.0, 0.1667, 0.0687], ["Si", 0.1667, 0.5, 0.1101], ["Si", 0.3333, 0.8333, 0.1101], ["Si", 0.1667, 1.0, 0.1101], ["Si", 0.3333, 0.3333, 0.1101], ["Si", 0.5, 0.6667, 0.1101], ["Si", 0.5, 0.1667, 0.1101], ["Si", 0.6667, 0.5, 0.1101], ["Si", 0.8333, 0.8333, 0.1101], ["Si", 0.6667, 1.0, 0.1101], ["Si", 0.8333, 0.3333, 0.1101], ["Si", 0.0, 0.6667, 0.1101], ["Si", 0.0, 0.1667, 0.1101], ["C", 0.1667, 0.6667, 0.1239], ["C", 0.3333, 0.0, 0.1239], ["C", 0.1667, 0.1667, 0.1239], ["C", 0.3333, 0.5, 0.1239], ["C", 0.5, 0.8333, 0.1239], ["C", 0.5, 0.3333, 0.1239], ["C", 0.6667, 0.6667, 0.1239], ["C", 0.8333, 0.0, 0.1239], ["C", 0.6667, 0.1667, 0.1239], ["C", 0.8333, 0.5, 0.1239], ["C", 0.0, 0.8333, 0.1239], ["C", 0.0, 0.3333, 0.1239], ["Si", 0.1667, 0.6667, 0.1651], ["Si", 0.3333, 0.0, 0.1651], ["Si", 0.1667, 0.1667, 0.1651], ["Si", 0.3333, 0.5, 0.1651], ["Si", 0.5, 0.8333, 0.1651], ["Si", 0.5, 0.3333, 0.1651], ["Si", 0.6667, 0.6667, 0.1651], ["Si", 0.8333, 0.0, 0.1651], ["Si", 0.6667, 0.1667, 0.1651], ["Si", 0.8333, 0.5, 0.1651], ["Si", 0.0, 0.8333, 0.1651], ["Si", 0.0, 0.3333, 0.1651], ["C", 1.0, 0.5, 0.1788], ["C", 0.1667, 0.8333, 0.1788], ["C", 0.0, 0.0, 0.1788], ["C", 0.1667, 0.3333, 0.1788], ["C", 0.3333, 0.6667, 0.1788], ["C", 0.3333, 0.1667, 0.1788], ["C", 0.5, 0.5, 0.1788], ["C", 0.6667, 0.8333, 0.1788], ["C", 0.5, 1.0, 0.1788], ["C", 0.6667, 0.3333, 0.1788], ["C", 0.8333, 0.6667, 0.1788], ["C", 0.8333, 0.1667, 0.1788], ["Si", 1.0, 0.5, 0.2202], ["Si", 0.1667, 0.8333, 0.2202], ["Si", 0.0, 0.0, 0.2202], ["Si", 0.1667, 0.3333, 0.2202], ["Si", 0.3333, 0.6667, 0.2202], ["Si", 0.3333, 0.1667, 0.2202], ["Si", 0.5, 0.5, 0.2202], ["Si", 0.6667, 0.8333, 0.2202], ["Si", 0.5, 1.0, 0.2202], ["Si", 0.6667, 0.3333, 0.2202], ["Si", 0.8333, 0.6667, 0.2202], ["Si", 0.8333, 0.1667, 0.2202], ["C", 0.1667, 0.6667, 0.2339], ["C", 0.3333, 0.0, 0.2339], ["C", 0.1667, 0.1667, 0.2339], ["C", 0.3333, 0.5, 0.2339], ["C", 0.5, 0.8333, 0.2339], ["C", 0.5, 0.3333, 0.2339], ["C", 0.6667, 0.6667, 0.2339], ["C", 0.8333, 0.0, 0.2339], ["C", 0.6667, 0.1667, 0.2339], ["C", 0.8333, 0.5, 0.2339], ["C", 0.0, 0.8333, 0.2339], ["C", 0.0, 0.3333, 0.2339], ["H", 0.1667, 0.6667, 0.2573], ["H", 0.3333, 0.0, 0.2573], ["H", 0.1667, 0.1667, 0.2573], ["H", 0.3333, 0.5, 0.2573], ["H", 0.5, 0.8333, 0.2573], ["H", 0.5, 0.3333, 0.2573], ["H", 0.6667, 0.6667, 0.2573], ["H", 0.8333, 0.0, 0.2573], ["H", 0.6667, 0.1667, 0.2573], ["H", 0.8333, 0.5, 0.2573], ["H", 0.0, 0.8333, 0.2573], ["H", 0.0, 0.3333, 0.2573], ["Y", 0.713, 0.7089, 0.9294], ["O", 0.5148, 0.5086, 0.9626], ["O", 0.9647, 0.781, 0.9101], ["O", 0.6191, 0.2168, 0.8541], ["Y", 0.4607, 0.6178, 0.7346], ["O", 0.6884, 0.01, 0.8059], ["O", 0.906, 0.3536, 0.9042], ["La", 0.34, 0.3772, 0.6701], ["O", 0.4607, 0.8438, 0.7489], ["O", 0.047, 0.7418, 0.6964], ["Y", 0.965, 0.7764, 0.864], ["O", 0.511, 0.017, 0.6333], ["O", 0.2629, 0.5673, 0.7668], ["Y", 0.7124, 0.6944, 0.801], ["Y", 0.8385, 0.3099, 0.7272], ["O", 0.1714, 0.0068, 0.748], ["O", 0.1552, 0.9857, 0.8488], ["La", 0.62, 0.4332, 0.8647], ["O", 0.4912, 0.6306, 0.9053], ["O", 0.1969, 0.4138, 0.8836], ["O", 0.3943, 0.0336, 0.8042], ["Y", 0.1907, 0.2108, 0.8646], ["O", 0.4246, 0.2599, 0.894], ["O", 0.4228, 0.4161, 0.7598], ["O", 0.8271, 0.1808, 0.9658], ["O", 0.5585, 0.5345, 0.699], ["O", 0.6921, 0.3592, 0.6341], ["O", 0.4259, 0.2352, 0.7101], ["O", 0.501, 0.6665, 0.8128], ["O", 0.3578, 0.9512, 0.6883], ["La", 0.931, 0.5358, 0.6611], ["O", 0.2027, 0.5486, 0.829], ["O", 0.9397, 0.5322, 0.7498], ["O", 0.6938, 0.6929, 0.7515], ["O", 0.1597, 0.8162, 0.6347], ["La", 0.5673, 0.1983, 0.6704], ["O", 0.3335, 0.1711, 0.9621], ["O", 0.9617, 0.1566, 0.8507], ["O", 0.8333, 0.6718, 0.6362], ["Y", 0.6911, 0.7099, 0.6691], ["Y", 0.001, 0.3936, 0.8595], ["Y", 0.605, 0.4222, 0.7333], ["Y", 0.9281, 0.1327, 0.7989], ["O", 0.1367, 0.7724, 0.7867], ["Y", 0.1624, 0.9881, 0.7982], ["O", 0.6268, 0.2333, 0.7518], ["O", 0.3272, 0.6573, 0.9624], ["O", 0.6542, 0.8427, 0.6364], ["La", 0.3995, 0.0326, 0.7367], ["O", 0.7422, 0.4075, 0.6966], ["O", 0.9538, 0.5789, 0.8508], ["O", 0.8548, 0.8848, 0.7006], ["La", 0.9469, 0.7886, 0.7374], ["O", 0.7283, 0.9313, 0.9064], ["O", 0.0025, 0.9931, 0.6363], ["O", 0.8292, 0.1913, 0.6337], ["O", 0.4541, 0.8412, 0.8607], ["La", 0.3747, 0.7909, 0.799], ["O", 0.9956, 0.9982, 0.963], ["Y", 0.3828, 0.5977, 0.8612], ["O", 0.6869, 0.3464, 0.9641], ["Y", 0.5145, 0.2035, 0.9341], ["La", 0.4734, 0.8364, 0.9303], ["O", 0.1453, 0.3272, 0.9634], ["O", 0.1545, 0.8135, 0.9641], ["O", 0.6568, 0.8274, 0.9632], ["La", 0.9064, 0.5269, 0.935], ["La", 0.7109, 0.9453, 0.7323], ["O", 0.1431, 0.1484, 0.6895], ["Y", 0.1447, 0.9658, 0.9338], ["O", 0.548, 0.7782, 0.6959], ["La", 0.9272, 0.1519, 0.9266], ["La", 0.3929, 0.0255, 0.8636], ["Y", 0.9728, 0.5533, 0.8003], ["La", 0.7118, 0.9403, 0.857], ["O", 0.316, 0.6523, 0.6352], ["O", 0.3646, 0.9828, 0.9129], ["O", 0.51, 0.0219, 0.9638], ["Y", 0.159, 0.9598, 0.6683], ["O", 0.3365, 0.163, 0.6379], ["O", 0.1478, 0.3205, 0.6358], ["O", 0.9056, 0.3265, 0.8095], ["O", 0.1303, 0.14, 0.9089], ["O", 0.516, 0.5212, 0.6357], ["La", 0.1879, 0.2352, 0.7375], ["Y", 0.3149, 0.4424, 0.7997], ["O", 0.8298, 0.665, 0.9647], ["O", 0.7536, 0.7398, 0.8512], ["La", 0.9352, 0.1313, 0.6684], ["O", 0.7151, 0.1103, 0.6989], ["O", 0.1637, 0.2054, 0.7953], ["Y", 0.447, 0.8343, 0.6618], ["O", 0.3931, 0.4012, 0.8432], ["O", 0.7081, 0.5059, 0.9102], ["O", 0.7387, 0.5028, 0.8036], ["La", 0.647, 0.2167, 0.8033], ["O", 0.9271, 0.1712, 0.749], ["La", 0.1601, 0.6114, 0.7255], ["O", 0.0092, 0.4248, 0.6947], ["O", 0.2684, 0.4648, 0.7108], ["O", 0.9191, 0.9004, 0.7921], ["La", 0.3257, 0.4023, 0.9289]]}, "structure_after_r2scan": {"lattice_angstrom": [[9.228, 5.328, 0.0], [-9.228, 5.328, 0.0], [0.0, 0.0, 45.747]], "sites_fractional": [["Si", 0.0024, 0.5006, 0.5892], ["Si", 0.1656, 0.8325, 0.5995], ["Si", 0.0011, 0.9986, 0.6004], ["Si", 0.1656, 0.3306, 0.6001], ["Si", 0.3313, 0.6615, 0.5999], ["Si", 0.3342, 0.1658, 0.6014], ["Si", 0.503, 0.5038, 0.6002], ["Si", 0.6661, 0.8368, 0.6009], ["Si", 0.5008, 0.0018, 0.5981], ["Si", 0.6661, 0.3342, 0.5991], ["Si", 0.8355, 0.6711, 0.6006], ["Si", 0.8306, 0.1731, 0.599], ["C", 0.1689, 0.668, 0.5846], ["C", 0.3324, 0.9998, 0.5858], ["C", 0.1674, 0.1655, 0.5863], ["C", 0.3329, 0.4977, 0.586], ["C", 0.4983, 0.8319, 0.5859], ["C", 0.4998, 0.3346, 0.5863], ["C", 0.6693, 0.6705, 0.5863], ["C", 0.8341, 0.0039, 0.587], ["C", 0.6655, 0.169, 0.5844], ["C", 0.8345, 0.5025, 0.5856], ["C", 0.0, 0.8332, 0.5855], ["C", 0.0015, 0.3332, 0.5843], ["Si", 0.1681, 0.6678, 0.543], ["Si", 0.3327, 0.0006, 0.5445], ["Si", 0.1675, 0.1664, 0.5449], ["Si", 0.3338, 0.4992, 0.5446], ["Si", 0.5, 0.8325, 0.5446], ["Si", 0.4989, 0.3326, 0.5448], ["Si", 0.6674, 0.6681, 0.5448], ["Si", 0.833, 0.0002, 0.545], ["Si", 0.6658, 0.1665, 0.5438], ["Si", 0.8327, 0.5006, 0.5432], ["Si", 0.9997, 0.8339, 0.5445], ["Si", 0.0006, 0.3323, 0.5429], ["C", 0.1667, 0.5, 0.5304], ["C", 0.3333, 0.8333, 0.5304], ["C", 0.1667, 1.0, 0.5304], ["C", 0.3333, 0.3333, 0.5304], ["C", 0.5, 0.6667, 0.5304], ["C", 0.5, 0.1667, 0.5304], ["C", 0.6667, 0.5, 0.5304], ["C", 0.8333, 0.8333, 0.5304], ["C", 0.6667, 1.0, 0.5304], ["C", 0.8333, 0.3333, 0.5304], ["C", 0.0, 0.6667, 0.5304], ["C", 0.0, 0.1667, 0.5304], ["Si", 0.1667, 0.5, 0.489], ["Si", 0.3333, 0.8333, 0.489], ["Si", 0.1667, 1.0, 0.489], ["Si", 0.3333, 0.3333, 0.489], ["Si", 0.5, 0.6667, 0.489], ["Si", 0.5, 0.1667, 0.489], ["Si", 0.6667, 0.5, 0.489], ["Si", 0.8333, 0.8333, 0.489], ["Si", 0.6667, 1.0, 0.489], ["Si", 0.8333, 0.3333, 0.489], ["Si", 0.0, 0.6667, 0.489], ["Si", 0.0, 0.1667, 0.489], ["C", 0.1667, 0.6667, 0.4752], ["C", 0.3333, 0.0, 0.4752], ["C", 0.1667, 0.1667, 0.4752], ["C", 0.3333, 0.5, 0.4752], ["C", 0.5, 0.8333, 0.4752], ["C", 0.5, 0.3333, 0.4752], ["C", 0.6667, 0.6667, 0.4752], ["C", 0.8333, 0.0, 0.4752], ["C", 0.6667, 0.1667, 0.4752], ["C", 0.8333, 0.5, 0.4752], ["C", 0.0, 0.8333, 0.4752], ["C", 0.0, 0.3333, 0.4752], ["Si", 0.1667, 0.6667, 0.4339], ["Si", 0.3333, 0.0, 0.4339], ["Si", 0.1667, 0.1667, 0.4339], ["Si", 0.3333, 0.5, 0.4339], ["Si", 0.5, 0.8333, 0.4339], ["Si", 0.5, 0.3333, 0.4339], ["Si", 0.6667, 0.6667, 0.4339], ["Si", 0.8333, 0.0, 0.4339], ["Si", 0.6667, 0.1667, 0.4339], ["Si", 0.8333, 0.5, 0.4339], ["Si", 0.0, 0.8333, 0.4339], ["Si", 0.0, 0.3333, 0.4339], ["C", 1.0, 0.5, 0.4203], ["C", 0.1667, 0.8333, 0.4203], ["C", 0.0, 0.0, 0.4203], ["C", 0.1667, 0.3333, 0.4203], ["C", 0.3333, 0.6667, 0.4203], ["C", 0.3333, 0.1667, 0.4203], ["C", 0.5, 0.5, 0.4203], ["C", 0.6667, 0.8333, 0.4203], ["C", 0.5, 1.0, 0.4203], ["C", 0.6667, 0.3333, 0.4203], ["C", 0.8333, 0.6667, 0.4203], ["C", 0.8333, 0.1667, 0.4203], ["Si", 1.0, 0.5, 0.3789], ["Si", 0.1667, 0.8333, 0.3789], ["Si", 0.0, 0.0, 0.3789], ["Si", 0.1667, 0.3333, 0.3789], ["Si", 0.3333, 0.6667, 0.3789], ["Si", 0.3333, 0.1667, 0.3789], ["Si", 0.5, 0.5, 0.3789], ["Si", 0.6667, 0.8333, 0.3789], ["Si", 0.5, 1.0, 0.3789], ["Si", 0.6667, 0.3333, 0.3789], ["Si", 0.8333, 0.6667, 0.3789], ["Si", 0.8333, 0.1667, 0.3789], ["C", 0.1667, 0.6667, 0.3651], ["C", 0.3333, 0.0, 0.3651], ["C", 0.1667, 0.1667, 0.3651], ["C", 0.3333, 0.5, 0.3651], ["C", 0.5, 0.8333, 0.3651], ["C", 0.5, 0.3333, 0.3651], ["C", 0.6667, 0.6667, 0.3651], ["C", 0.8333, 0.0, 0.3651], ["C", 0.6667, 0.1667, 0.3651], ["C", 0.8333, 0.5, 0.3651], ["C", 0.0, 0.8333, 0.3651], ["C", 0.0, 0.3333, 0.3651], ["H", 0.1667, 0.6667, 0.3417], ["H", 0.3333, 0.0, 0.3417], ["H", 0.1667, 0.1667, 0.3417], ["H", 0.3333, 0.5, 0.3417], ["H", 0.5, 0.8333, 0.3417], ["H", 0.5, 0.3333, 0.3417], ["H", 0.6667, 0.6667, 0.3417], ["H", 0.8333, 0.0, 0.3417], ["H", 0.6667, 0.1667, 0.3417], ["H", 0.8333, 0.5, 0.3417], ["H", 0.0, 0.8333, 0.3417], ["H", 0.0, 0.3333, 0.3417], ["Si", 0.0007, 0.4984, 0.0092], ["Si", 0.1633, 0.8286, 0.9997], ["Si", 0.997, 0.997, 0.9986], ["Si", 0.1633, 0.3303, 0.9989], ["Si", 0.332, 0.6614, 0.9985], ["Si", 0.3313, 0.1649, 0.9986], ["Si", 0.5018, 0.5, 0.9983], ["Si", 0.6635, 0.8313, 0.999], ["Si", 0.5001, 0.001, 0.9994], ["Si", 0.6669, 0.3307, 0.9997], ["Si", 0.8327, 0.6683, 0.9997], ["Si", 0.8286, 0.1661, 0.0003], ["C", 0.1682, 0.6652, 0.0143], ["C", 0.3311, 0.9982, 0.0128], ["C", 0.1649, 0.1647, 0.0127], ["C", 0.3325, 0.4965, 0.0127], ["C", 0.497, 0.8316, 0.0128], ["C", 0.4996, 0.332, 0.0126], ["C", 0.6657, 0.6659, 0.0134], ["C", 0.8314, 0.999, 0.0129], ["C", 0.6644, 0.1658, 0.0145], ["C", 0.8329, 0.4998, 0.0137], ["C", 0.9989, 0.8322, 0.0136], ["C", 0.9989, 0.3307, 0.0146], ["Si", 0.168, 0.6672, 0.0559], ["Si", 0.3328, 0.0002, 0.0543], ["Si", 0.1669, 0.1662, 0.0542], ["Si", 0.3339, 0.4993, 0.0542], ["Si", 0.4997, 0.8329, 0.0543], ["Si", 0.4992, 0.3325, 0.0542], ["Si", 0.6664, 0.667, 0.0545], ["Si", 0.8325, 0.9991, 0.0543], ["Si", 0.6653, 0.1657, 0.0551], ["Si", 0.8325, 0.5, 0.0559], ["Si", 0.9996, 0.834, 0.0546], ["Si", 0.0001, 0.3321, 0.0561], ["C", 0.1667, 0.5, 0.0687], ["C", 0.3333, 0.8333, 0.0687], ["C", 0.1667, 1.0, 0.0687], ["C", 0.3333, 0.3333, 0.0687], ["C", 0.5, 0.6667, 0.0687], ["C", 0.5, 0.1667, 0.0687], ["C", 0.6667, 0.5, 0.0687], ["C", 0.8333, 0.8333, 0.0687], ["C", 0.6667, 1.0, 0.0687], ["C", 0.8333, 0.3333, 0.0687], ["C", 0.0, 0.6667, 0.0687], ["C", 0.0, 0.1667, 0.0687], ["Si", 0.1667, 0.5, 0.1101], ["Si", 0.3333, 0.8333, 0.1101], ["Si", 0.1667, 1.0, 0.1101], ["Si", 0.3333, 0.3333, 0.1101], ["Si", 0.5, 0.6667, 0.1101], ["Si", 0.5, 0.1667, 0.1101], ["Si", 0.6667, 0.5, 0.1101], ["Si", 0.8333, 0.8333, 0.1101], ["Si", 0.6667, 1.0, 0.1101], ["Si", 0.8333, 0.3333, 0.1101], ["Si", 0.0, 0.6667, 0.1101], ["Si", 0.0, 0.1667, 0.1101], ["C", 0.1667, 0.6667, 0.1239], ["C", 0.3333, 0.0, 0.1239], ["C", 0.1667, 0.1667, 0.1239], ["C", 0.3333, 0.5, 0.1239], ["C", 0.5, 0.8333, 0.1239], ["C", 0.5, 0.3333, 0.1239], ["C", 0.6667, 0.6667, 0.1239], ["C", 0.8333, 0.0, 0.1239], ["C", 0.6667, 0.1667, 0.1239], ["C", 0.8333, 0.5, 0.1239], ["C", 0.0, 0.8333, 0.1239], ["C", 0.0, 0.3333, 0.1239], ["Si", 0.1667, 0.6667, 0.1651], ["Si", 0.3333, 0.0, 0.1651], ["Si", 0.1667, 0.1667, 0.1651], ["Si", 0.3333, 0.5, 0.1651], ["Si", 0.5, 0.8333, 0.1651], ["Si", 0.5, 0.3333, 0.1651], ["Si", 0.6667, 0.6667, 0.1651], ["Si", 0.8333, 0.0, 0.1651], ["Si", 0.6667, 0.1667, 0.1651], ["Si", 0.8333, 0.5, 0.1651], ["Si", 0.0, 0.8333, 0.1651], ["Si", 0.0, 0.3333, 0.1651], ["C", 1.0, 0.5, 0.1788], ["C", 0.1667, 0.8333, 0.1788], ["C", 0.0, 0.0, 0.1788], ["C", 0.1667, 0.3333, 0.1788], ["C", 0.3333, 0.6667, 0.1788], ["C", 0.3333, 0.1667, 0.1788], ["C", 0.5, 0.5, 0.1788], ["C", 0.6667, 0.8333, 0.1788], ["C", 0.5, 1.0, 0.1788], ["C", 0.6667, 0.3333, 0.1788], ["C", 0.8333, 0.6667, 0.1788], ["C", 0.8333, 0.1667, 0.1788], ["Si", 1.0, 0.5, 0.2202], ["Si", 0.1667, 0.8333, 0.2202], ["Si", 0.0, 0.0, 0.2202], ["Si", 0.1667, 0.3333, 0.2202], ["Si", 0.3333, 0.6667, 0.2202], ["Si", 0.3333, 0.1667, 0.2202], ["Si", 0.5, 0.5, 0.2202], ["Si", 0.6667, 0.8333, 0.2202], ["Si", 0.5, 1.0, 0.2202], ["Si", 0.6667, 0.3333, 0.2202], ["Si", 0.8333, 0.6667, 0.2202], ["Si", 0.8333, 0.1667, 0.2202], ["C", 0.1667, 0.6667, 0.2339], ["C", 0.3333, 0.0, 0.2339], ["C", 0.1667, 0.1667, 0.2339], ["C", 0.3333, 0.5, 0.2339], ["C", 0.5, 0.8333, 0.2339], ["C", 0.5, 0.3333, 0.2339], ["C", 0.6667, 0.6667, 0.2339], ["C", 0.8333, 0.0, 0.2339], ["C", 0.6667, 0.1667, 0.2339], ["C", 0.8333, 0.5, 0.2339], ["C", 0.0, 0.8333, 0.2339], ["C", 0.0, 0.3333, 0.2339], ["H", 0.1667, 0.6667, 0.2573], ["H", 0.3333, 0.0, 0.2573], ["H", 0.1667, 0.1667, 0.2573], ["H", 0.3333, 0.5, 0.2573], ["H", 0.5, 0.8333, 0.2573], ["H", 0.5, 0.3333, 0.2573], ["H", 0.6667, 0.6667, 0.2573], ["H", 0.8333, 0.0, 0.2573], ["H", 0.6667, 0.1667, 0.2573], ["H", 0.8333, 0.5, 0.2573], ["H", 0.0, 0.8333, 0.2573], ["H", 0.0, 0.3333, 0.2573], ["Y", 0.6887, 0.6819, 0.9311], ["O", 0.5086, 0.5047, 0.9624], ["O", 0.9771, 0.7528, 0.909], ["O", 0.6088, 0.2095, 0.8535], ["Y", 0.456, 0.5946, 0.7345], ["O", 0.6747, 0.9819, 0.8072], ["O", 0.8816, 0.3221, 0.9046], ["La", 0.3318, 0.3601, 0.6694], ["O", 0.4675, 0.8248, 0.7488], ["O", 0.0346, 0.705, 0.6958], ["Y", 0.964, 0.7486, 0.8632], ["O", 0.5121, 0.0111, 0.6335], ["O", 0.2602, 0.5502, 0.7665], ["Y", 0.7064, 0.6625, 0.8006], ["Y", 0.8288, 0.2805, 0.727], ["O", 0.1612, 0.9749, 0.7475], ["O", 0.1508, 0.9638, 0.8486], ["La", 0.6025, 0.4196, 0.8653], ["O", 0.4769, 0.6044, 0.9039], ["O", 0.1736, 0.3864, 0.8838], ["O", 0.3907, 0.0155, 0.8037], ["Y", 0.1722, 0.1832, 0.8642], ["O", 0.4127, 0.2447, 0.8952], ["O", 0.4171, 0.3949, 0.7607], ["O", 0.832, 0.186, 0.9657], ["O", 0.5535, 0.5094, 0.6986], ["O", 0.6814, 0.3506, 0.6343], ["O", 0.4141, 0.2123, 0.7117], ["O", 0.4956, 0.6407, 0.8145], ["O", 0.3476, 0.9313, 0.6882], ["La", 0.911, 0.4991, 0.6613], ["O", 0.1847, 0.5178, 0.8274], ["O", 0.9416, 0.5032, 0.7495], ["O", 0.6893, 0.6662, 0.7514], ["O", 0.1585, 0.8142, 0.6344], ["La", 0.5472, 0.1822, 0.67], ["O", 0.3326, 0.1646, 0.9619], ["O", 0.9432, 0.1214, 0.851], ["O", 0.837, 0.6634, 0.6364], ["Y", 0.6835, 0.6872, 0.6682], ["Y", 0.9741, 0.3564, 0.8601], ["Y", 0.5957, 0.3973, 0.734], ["Y", 0.9148, 0.1008, 0.7992], ["O", 0.1365, 0.7518, 0.7875], ["Y", 0.1565, 0.9638, 0.798], ["O", 0.6199, 0.209, 0.7513], ["O", 0.3226, 0.6539, 0.9631], ["O", 0.6596, 0.8401, 0.6369], ["La", 0.3949, 0.0056, 0.7366], ["O", 0.7358, 0.3843, 0.697], ["O", 0.949, 0.5506, 0.8504], ["O", 0.8579, 0.8542, 0.6994], ["La", 0.9402, 0.7505, 0.7381], ["O", 0.7146, 0.9056, 0.9063], ["O", 0.0009, 0.9873, 0.636], ["O", 0.8381, 0.2072, 0.6337], ["O", 0.4394, 0.8164, 0.8601], ["La", 0.3832, 0.7777, 0.7983], ["O", 0.9955, 0.9905, 0.9629], ["Y", 0.3562, 0.5702, 0.861], ["O", 0.6807, 0.3394, 0.9643], ["Y", 0.5121, 0.1912, 0.934], ["La", 0.4658, 0.8248, 0.9304], ["O", 0.1443, 0.3231, 0.9636], ["O", 0.1548, 0.8073, 0.9649], ["O", 0.6545, 0.8235, 0.9634], ["La", 0.8938, 0.5078, 0.9335], ["La", 0.7135, 0.9188, 0.7306], ["O", 0.1337, 0.1309, 0.6889], ["Y", 0.1395, 0.9477, 0.9332], ["O", 0.5422, 0.7512, 0.6953], ["La", 0.9126, 0.1249, 0.9272], ["La", 0.3897, 0.0099, 0.8631], ["Y", 0.9866, 0.5282, 0.8003], ["La", 0.6958, 0.8957, 0.8562], ["O", 0.3168, 0.6526, 0.6352], ["O", 0.3629, 0.9698, 0.9128], ["O", 0.5087, 0.0142, 0.9638], ["Y", 0.1291, 0.9263, 0.6701], ["O", 0.3396, 0.1638, 0.6375], ["O", 0.1469, 0.3189, 0.6353], ["O", 0.8964, 0.2951, 0.8096], ["O", 0.1161, 0.116, 0.9086], ["O", 0.5109, 0.5155, 0.6357], ["La", 0.1826, 0.2069, 0.7373], ["Y", 0.3029, 0.4187, 0.7995], ["O", 0.8285, 0.6581, 0.9643], ["O", 0.7483, 0.7024, 0.8513], ["La", 0.9296, 0.1217, 0.6672], ["O", 0.7033, 0.082, 0.6978], ["O", 0.1528, 0.1801, 0.7953], ["Y", 0.4544, 0.8294, 0.6623], ["O", 0.3716, 0.3757, 0.8438], ["O", 0.6962, 0.488, 0.9111], ["O", 0.743, 0.4796, 0.8012], ["La", 0.6444, 0.2033, 0.8032], ["O", 0.9174, 0.1424, 0.7487], ["La", 0.1538, 0.5814, 0.7236], ["O", 0.9958, 0.3864, 0.6931], ["O", 0.2626, 0.4398, 0.7113], ["O", 0.9102, 0.8714, 0.7937], ["La", 0.3138, 0.3774, 0.9282]]}, "definitions": "The barrier for holes is the channel's valence edge less the insulator's, and that for electrons is the insulator's conduction edge less the channel's. By our own rule, the glass's valence edge passes over one filled level for every 20 anions, which in oxides usually puts it 0.2 to 0.7 eV under the highest, and with nitrogen can put it further. Its conduction edge passes over up to as many empty levels that are spread over fewer than ten atoms.", "notes_on_the_results": {"caveats": ["Half or more of this design's stacks partly crystallised, so its mean barriers aren't those of a wholly amorphous insulator."]}, "run_times": ["r²SCAN and HSE06 on the channel's crystal (8 atoms): 8 s on 16 vCPUs (Intel Xeon).", "melt, quench and vibrations of the glass with PET-MAD, 6 runs (95 atoms): 1,310 to 1,797 s each on 4 vCPUs (AMD EPYC).", "r²SCAN relaxation of the glass in the DFT code, 6 runs (95 atoms): 314 to 618 s each on 16 vCPUs (AMD EPYC, Intel Xeon).", "levels of the glass in the DFT code, once with HSE06 and twice with dielectric-dependent PBE0, 6 runs (95 atoms): 247 to 301 s each on 16 vCPUs (AMD EPYC).", "melt and quench of the insulator on the channel with PET-MAD, 10 runs (270 atoms): 1,211 to 9,970 s each on 16 vCPUs (AMD EPYC).", "r²SCAN relaxation of the stack in the DFT code, 10 runs (366 atoms): 231 to 517 s each on 16 vCPUs (AMD EPYC, Intel Xeon)."]}